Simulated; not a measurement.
{"formula": "La3Ag4Zn4", "space_group": "Immm", "property": "orbital make-up of the electronic states", "method": {"name": "r²SCAN, with Löwdin's projections of the states", "program": "our DFT code", "known_error": "In our tests on 61 crystals, our DFT code and VASP agreed within 0.05 eV on a centre and 1 point on a share nine times in ten, but another choice of orbitals often changes a share by 10 to 60% of itself, and typically moves a centre by 0.1 eV, or by 0.3 for an early metal's d and 0.7 for a metal's p."}, "notes": ["Our DFT code projects the states on free atoms' orbitals, made orthogonal by Löwdin's method, and our own script averages over energy, so counts and shares are approximate.", "A shell's centre is the mean energy of the middle 80% of its filled states, over all its element's atoms, and its marks are the means around their 10% and 90% points. Its count includes its share of the bonds, so a formally empty shell has one too.", "In our tests against measurement (in arXiv:1505.05245 and arXiv:2007.11150), r²SCAN put the d states of Zn and Cd 1.6 to 3.2 eV too high.", "Energies are from the Fermi level, and states are counted down to −12 eV, or −17 for La 5d and Zn 3d. A shell may have gaps between its marks, so its centre is a mean and needn't be a level. Weight in a distant band can pull a mark far out, and the centre too.", "Densities of states are of both spins, and are converged to about 5%, except beside narrow peaks and in dips. Those at the Fermi level are averaged over about 0.1 eV, so beside a steep edge they take in its tail.", "The rest of the states lies in shells that aren't named, such as most elements' outer s, or in no orbital, as between the atoms. Most metals' empty p shells aren't projected on, so their neighbours' counts and shares take in part of that weight.", "The d shell of La is wide enough to take in part of the neighbours' states, so its weight in the filled states and at the Fermi level can be too high.", "The f shell of La is empty in the free atom, so its count is mixed in from other states, and its weight in the filled states and at the Fermi level depends much on the projection."], "structure": {"cell": {"a": 3.96, "b": 4.566, "c": 27.499}, "sites": [["La", "2a", 0, 0, 0], ["La", "4j", 0.5, 0, 0.3539], ["Ag", "4i", 0, 0, 0.2546], ["Ag", "4j", 0.5, 0, 0.0962], ["Zn", "4i", 0, 0, 0.4529], ["Zn", "4j", 0.5, 0, 0.1925]], "relaxed_in": "r²SCAN", "starting_structure": "a calculated one from the Alexandria database"}, "values": {"filled_shells": {"La 5d": {"electrons_per_atom": 2.5, "centre_eV": -1.93, "lower_mark_eV": -5.6, "upper_mark_eV": -0.2}, "La 4f": {"electrons_per_atom": 0.2, "centre_eV": -1.42, "lower_mark_eV": -5.4, "upper_mark_eV": -0.1}, "Ag 4d": {"electrons_per_atom": 9.8, "centre_eV": -5.14, "lower_mark_eV": -6.1, "upper_mark_eV": -4.3}, "Zn 3d": {"electrons_per_atom": 10.0, "centre_eV": -7.42, "lower_mark_eV": -7.6, "upper_mark_eV": -6.9}}, "states_at_the_fermi_level_per_eV_per_atom": 0.79, "mean_states_per_eV_per_atom_in_ranges_from_the_fermi_level": {"−1.5 to 0 eV": 0.51, "−0.3 to 0 eV": 0.64, "0 to 0.3 eV": 0.91, "0 to 1.5 eV": 0.73}, "shares_at_the_fermi_level_percent": {"La 5d": 52, "La 4f": 6, "Ag 4d": 2, "the rest": 39}, "states_at_the_fermi_level_per_eV_per_atom_of_its_element": {"La 5d": 1.51, "La 4f": 0.16, "Ag 4d": 0.051, "Zn 3d": 0.011}}, "ground_state": {"method": "r²SCAN", "program": "our DFT code", "energy_above_hull_meV_per_atom": 38, "magnetic_order": "none"}, "notes_on_the_results": {"notes": ["Within 1.5 eV of the Fermi level the density of states, per eV and atom and averaged over about 0.1 eV, is highest (0.93) at +0.25 eV. Within 1.5 eV of the Fermi level it is lowest (0.31) at −1.00 eV."]}, "run_times": {"this_property": ["Our DFT code, r²SCAN single point with density of states (11 atoms, 9×9×9 k-mesh, 17×17×17 k-mesh for the density of states): 92 s on 16 vCPUs (AMD EPYC)."]}}